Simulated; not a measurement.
{"formula": "FeRu5", "space_group": "Amm2", "property": "magnetocrystalline anisotropy and orbital moments", "method": {"name": "r²SCAN with spin–orbit coupling, in the projected form, by second variation, summed by tetrahedra", "program": "dft", "known_error": "On 20 ferromagnetic metals in our tests, given their measured structures and orders, it had the measured easy direction for 16 and the anisotropy constant within a factor of two for 10, but another order can reverse its sign. r²SCAN has no unique form for spins that can tilt. On 60 random magnets with small cells, in the DFT code but with smearing, older PAW data and coarser k-meshes, the spin–orbit part in its multicollinear form, which we trust less, differed from the projected form's by a median of 21%, and had the other sign for 6. In the projected form, second variation came within 10% of self-consistent runs for 56 of the 58 of those that had both."}, "notes": ["The anisotropy is for 0 K, and includes the dipolar energy. We haven't tested the orbital moments against measurements.", "An element's sites are numbered as they come in the structure.", "The remaining notes are on the crystal's structure and ground state.", "r²SCAN puts the magnetic metals Cr, Fe and Co too low in energy beside many of their compounds, so one that has been made can seem unstable, most of all where that element is among its competing phases.", "r²SCAN can give a metal moments that are too large, or that the real one lacks, and can choose the wrong order."], "values": {"anisotropy_constant_MJ_per_m3": 0.5, "anisotropy_energy_meV_per_magnetic_atom": 0.25, "easy_axis": "[0 1 0.55]", "hard_axis": "[0 1 −0.07]", "direction_is_clear_of_the_k_point_error": true, "orbital_moments_μB": {"spins along [0 1 0.55]": {"Fe": 0.063, "Ru2": 0.004, "Ru3": 0.019, "Ru5": 0.008}, "spins along a": {"Fe": 0.07, "Ru2": 0.006, "Ru3": 0.016, "Ru5": 0.003}}}, "structure": {"cell": {"a": 4.244, "b": 2.705, "c": 13.862}, "sites": [["Fe", "2a", 0, 0, 0], ["Ru", "2a", 0, 0, 0.3355], ["Ru", "2a", 0, 0, 0.6671], ["Ru", "2b", 0.5, 0, 0.1117], ["Ru", "2b", 0.5, 0, 0.448], ["Ru", "2b", 0.5, 0, 0.78]], "relaxed_in": "r²SCAN", "starting_structure": "a calculated one from the Alexandria database"}, "ground_state": {"method": "r²SCAN", "program": "dft", "energy_above_hull_meV_per_atom": 52, "magnetic_order": "antiferromagnetic"}, "notes_on_the_results": {"notes": ["In the calculated order, spins are opposed in all of the Fe–Fe pairs at 2.70 Å. The real crystal's pattern can be another.", "Spin–orbit coupling is added to the collinear state by second variation. In r²SCAN the spin moments within atomic spheres are Fe ±2.81, Ru3 ±0.27, Ru5 ±0.09 μB.", "The easiest direction is [0 1 0.55]. Spins along a cost 0.250 meV per magnetic atom more, and along [0 1 −0.07], the hardest, 0.314. The barrier between the first two is K = 0.50 MJ/m³, to within about 0.04 from the k-points and how they are summed. The order has less symmetry than the crystal, and this is for the domain whose spins are reversed by the shortest step along [0 1 −1] and kept by that along [011].", "In meV per magnetic atom, the energy along a less that along [0 1 0.55] is made of +0.222 from spin–orbit coupling in second variation with smearing, +0.033 from removing the smearing and −0.004 from the dipolar fields between the atoms (without a sample's shape). Half the change in each element's spin–orbit energy is Fe −0.044, Ru +0.259. That splits what two elements cause together equally between them, and would add up to the first part if second order were exact.", "Orbital moments are means over a site's atoms, projected on orthogonalised (Löwdin) atomic orbitals, in second variation, and positive where parallel to the atom's spin.", "The dipolar part is summed over the spin density of the run without spin–orbit coupling. It leaves out each atom's field on itself, taking an atom to be all the points that lie nearest to it.", "In its projected form, r²SCAN sees the spin density only along the direction that is being tested, so a tilt of the spins away from that direction has no exchange field.", "The finest k-mesh has 2,016 points. The directions' energies are summed on it by tetrahedra, which have no smearing but converge more slowly with the k-mesh. The density, the spin and orbital moments and the elements' shares have a Gaussian smearing of 0.1 eV. The PAW data and the cutoff, of 561 eV, are the defaults of the DFT code."]}, "run_times": {"this_property": ["r²SCAN single point (12 atoms, 252 k-points, spin-polarised): 61 s on 8 vCPUs (Intel Xeon).", "NumPy and SciPy, dipolar sum over the spin density: 6 s on 8 vCPUs (Intel Xeon).", "r²SCAN single point with force-theorem magnetic anisotropy, continued from the converged state (12 atoms, 252 k-points, 2,016-point k-mesh for the non-self-consistent bands, spin-polarised): 23 min on 8 vCPUs (Intel Xeon).", "Together these used 3.2 vCPU-hours."]}}